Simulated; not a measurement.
{"formula": "Tb3WO6(BO3)", "space_group": "P6_3", "property": "point defect", "of": {"defect": "O vacancy", "site": ["O", "6c", 0.1977, 0.7315, 0.6653]}, "method": {"name": "HSE06 supercell at one k-point, with the atoms held where r²SCAN left them after a search in PBEsol, and corrected for its size", "program": "VASP 6.6.1, with our DFT code for the band gap and the permittivities, and pydefect 0.10.1 for the correction", "known_error": "Seven anion vacancies' levels were 0.5 eV from measured ones on average."}, "notes": ["The remaining notes are on the crystal's structure and ground state.", "Tb is calculated as trivalent, with its 4f electrons held in the core, so their moment and levels are left out. Its PAW file is pslibrary's, regenerated with an added f projector that was set by agreement with VASP.", "Tb's filled 4f level can really lie above the anions' bands, and narrow the gap greatly.", "The gap in r²SCAN is usually too narrow, unless a real 4f level lies inside it.", "The ground state's values with spin–orbit coupling are our DFT code's without it, plus the changes that VASP finds in r²SCAN, since our DFT code can't add it with our PAW files that hold 4f electrons in the core."], "caution": "Some of these results are doubtful; see the notes after them.", "structure": {"cell": {"a": 8.478, "c": 5.363}, "sites": [["Tb", "6c", 0.0833, 0.358, 0], ["W", "2b", "1/3", "2/3", 0.458], ["B", "2a", 0, 0, 0.3368], ["O", "6c", 0.0523, 0.181, 0.3462], ["O", "6c", 0.1337, 0.619, 0.2245], ["O", "6c", 0.1977, 0.7315, 0.6653]], "relaxed_in": "r²SCAN", "starting_structure": "a calculated one from the Materials Project"}, "values": {"host_band_gap_eV": 4.86, "stable_charges": [2, 1, 0], "further_charges_may_be_stable": true, "transition_levels": [{"charges": "+2/+1", "above_valence_band_eV": 3.58, "below_conduction_band_eV": 1.28}, {"charges": "+1/0", "above_valence_band_eV": 3.76, "below_conduction_band_eV": 1.1}]}, "ground_state": {"method": "r²SCAN", "program": "our DFT code", "energy_above_hull_meV_per_atom": 3, "magnetic_order_without_4f_moments": "none"}, "notes_on_the_results": {"notes": ["Charges from +2 to 0 were calculated, in a supercell of 84 atoms whose images lie 10.0 Å apart. There, at one mean-value k-point, away from Γ, VASP relaxed eight defect structures with PBEsol, and then, with r²SCAN, the best at each charge that the defect held. A relaxation stops, often at its first step in the second functional, once it is predicted to gain under 4 meV more in the first or 8 meV in the second, and that gain is counted. One that runs out of steps may have up to 50 meV left. The size correction (after Kumagai and Oba) uses a static permittivity of 14.2 to 15.8 by axis. Of three sites it is on the one that is lowest at a charge of +2, by 0.59 and 1.41 eV in PBEsol. Its other charges were started only there, and on another site its levels may differ.", "VASP then ran HSE06 on three of the defect's structures and on the perfect cell, with the atoms held. Those are the states that were stable in r²SCAN or might become so, and the hybrid hasn't tested any other charge. The valence-band top is the perfect cell's highest level, moved by r²SCAN's step from its k-point to the true top, and the gap of 4.9 eV is HSE06's by our DFT code. These values leave out spin–orbit coupling, which narrows the ground state's gap by 0.06 eV. The 4f electrons of Tb are held in the core, so any band edge, level or trapping that they would bring is left out.", "As the Fermi level rises through the gap, the defect's charge goes from +2 to +1, then 0. (+2/+1) lies 3.58 eV above the valence-band top and 1.28 eV below the conduction-band bottom. (+1/0) lies 3.76 eV above the valence-band top and 1.10 eV below the conduction-band bottom. No negative state was found to be stable in the gap.", "Counting from the valence-band top, the study from r²SCAN's energies, in the same gap, has (+2/+1) at 3.52 eV; (+1/0) at 3.77 eV.", "At a charge of +2, its nearest W (at first 1.87 Å away) moves about 0.3 Å outwards, and its nearest Tb (at first 2.26 Å away) moves about 0.1 Å outwards. At a charge of +1, with one unpaired electron and 74% of the atoms' spin on one W, its nearest W (at first 1.87 Å away) moves about 0.15 Å outwards, and its nearest Tb (at first 2.26 Å away) moves about 0.05 Å outwards. At a charge of 0, its nearest W (at first 1.87 Å away) moves by under 0.05 Å on average, and its nearest Tb (at first 2.26 Å away) moves about 0.05 Å inwards.", "No run was made at a negative charge, since the search stops where PBEsol shows no level of the defect's own for more electrons, so such a state isn't ruled out.", "The charge +1 is stable by only 0.09 eV, which is within this method's error, so it may not be stable at all. In such a compound of W, HSE06's gap may be too wide as well as too narrow, and the levels' depths err with it."]}, "run_times": {"this_property": ["Our DFT code, r²SCAN single point (28 atoms, 45 k-points): 21 s on 4 vCPUs (AMD EPYC).", "Our DFT code, HSE06 single point with band energies (28 atoms, 36 k-points, bands at 2 k-points): 3.3 min on 16 vCPUs (Intel Xeon).", "Our DFT code, r²SCAN single point with band energies (28 atoms, 96 k-points, bands at 4 k-points): 22 s on 4 vCPUs (Intel Xeon).", "Our DFT code, r²SCAN DFPT Γ-point phonons, permittivity and Born charges with their ground state (28 atoms, 45 k-points): 39 min on 4 vCPUs (AMD EPYC 9R45).", "pydefect, finite-size charge corrections, 10 runs: 2 to 4 s each on 4 vCPUs, summing to 26 s.", "Its runs, timed or not, include those on the perfect crystal, and the semilocal search for the defect's structures."]}}